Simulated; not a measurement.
{"formula": "KBeGaCl4", "space_group": "P2_1/m", "property": "orbital make-up of the electronic states", "method": {"name": "r²SCAN+rVV10, with Löwdin's projections of the states", "program": "our DFT code", "known_error": "In our tests on 61 crystals, our DFT code and VASP agreed within 0.05 eV on a centre and 1 point on a share nine times in ten, but another choice of orbitals often changes a share by 10 to 60% of itself, and typically moves a centre by 0.1 eV, or by 0.3 for an early metal's d and 0.7 for a metal's p."}, "notes": ["Our DFT code projects the states on free atoms' orbitals, made orthogonal by Löwdin's method, and our own script averages over energy, so counts and shares are approximate.", "A shell's centre is the mean energy of the middle 80% of its filled states, over all its element's atoms, and its marks are the means around their 10% and 90% points. Its count includes its share of the bonds, so a formally empty shell has one too.", "Energies are from the valence-band top, and states are counted down to −17 eV. A shell may have gaps between its marks, so its centre is a mean and needn't be a level. Weight in a distant band can pull a mark far out, and the centre too.", "The shares of the highest filled and the lowest empty state are means over any states that are degenerate with them. Those within 0.3 eV can differ, since a flatter band nearby can outweigh that state.", "The rest of the states lies in shells that aren't named, such as most elements' outer s, or in no orbital, as between the atoms. Most metals' empty p shells aren't projected on, so their neighbours' counts and shares take in part of that weight.", "The remaining notes are on the crystal's structure and ground state.", "The gap of a halide in r²SCAN+rVV10 is typically 25 to 35% too narrow, by our tests."], "values": {"filled_shells": {"K 3p": {"electrons_per_atom": 6.0, "centre_eV": -11.88, "lower_mark_eV": -11.9, "upper_mark_eV": -11.8}, "Ga 4s": {"electrons_per_atom": 1.9, "centre_eV": -2.12, "lower_mark_eV": -4.5, "upper_mark_eV": -0.1}, "Ga 4p": {"electrons_per_atom": 0.7, "centre_eV": null, "lower_mark_eV": null, "upper_mark_eV": -0.9}, "Cl 3p": {"electrons_per_atom": 5.4, "centre_eV": -2.04, "lower_mark_eV": -3.9, "upper_mark_eV": -0.9}}, "shares_within_0.3_eV_of_the_valence_band_top_percent": {"Cl 3p": 51, "Ga 4s": 44, "Ga 4p": 3, "the rest": 2}, "shares_within_0.3_eV_of_the_conduction_band_bottom_percent": {"Ga 4p": 76, "Cl 3p": 5, "Ga 4s": 1, "the rest": 18}, "shares_of_the_highest_filled_state_percent": {"Cl 3p": 52, "Ga 4s": 44, "Ga 4p": 2, "the rest": 2}, "shares_of_the_lowest_empty_state_percent": {"Ga 4p": 70, "Cl 3p": 3, "Ga 4s": 1, "the rest": 26}}, "structure": {"cell": {"a": 6.352, "b": 6.608, "c": 8.642, "beta": 108.43}, "sites": [["K", "2e", 0.2078, 0.25, 0.0259], ["Be", "2e", 0.8164, 0.25, 0.2281], ["Ga", "2e", 0.2858, 0.25, 0.5584], ["Cl", "2e", 0.5904, 0.25, 0.3463], ["Cl", "2e", 0.6783, 0.25, 0.982], ["Cl", "4f", -0.0227, 0.5074, 0.7055]], "relaxed_in": "r²SCAN+rVV10", "starting_structure": "a calculated one from the Alexandria database"}, "ground_state": {"method": "r²SCAN+rVV10", "program": "our DFT code", "energy_above_hull_meV_per_atom": 65, "magnetic_order": "none"}, "notes_on_the_results": {"notes": ["Part of Ga 4p lies far down, among the s bands, which pull its lower mark down to −14.5 eV, and can pull its centre too, which comes out at −4.07 eV, so neither is given as a value.", "The highest energy at which K 3p holds most of the states is −11.75 eV, and the next band begins 6.90 eV above that."]}, "run_times": {"this_property": ["Our DFT code, r²SCAN+rVV10 single point with density of states (14 atoms, 48 k-points, 567-point k-mesh for the density of states): 35 s on 16 vCPUs (Intel Xeon)."]}}